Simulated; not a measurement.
{"formula": "Ir3Ge7", "space_group": "Im-3m", "property": "electric field gradients and quadrupole couplings", "method": {"name": "r²SCAN", "program": "dft", "known_error": "These runs use's own PAW data, which differ from the ground state's."}, "notes": ["The gradients are for atoms at rest. Vzz is the tensor's principal value of largest size. A coupling is the size of eQVzz/h, for the isotope's tabulated quadrupole moment Q (Stone, IAEA, INDC(NDS)-0833, 2021). A site's number counts its element's sites in the structure's order.", "Spin–orbit coupling is left out, which can move the gradients at and beside Ir. In our tests it moved some heavy elements' by next to nothing, and Bi's in Bi₂Se₃ by over half."], "caution": "Some of these results are doubtful; see the notes after them.", "structure": {"cell": {"a": 8.704}, "sites": [["Ir", "12e", 0.3398, 0, 0], ["Ge", "12d", 0.25, 0, 0.5], ["Ge", "16f", 0.1673, 0.1673, 0.1673]], "relaxed_in": "r²SCAN", "starting_structure": "a calculated one from the Materials Project"}, "values": {"sites": {"Ir": {"Vzz_1e21_V_per_m2": -4.55, "asymmetry": 0.0, "Vzz_axis": "along ⟨100⟩ (towards a neighbouring Ir)", "isotope": "191Ir", "quadrupole_coupling_size_MHz": 89.8, "highest_NQR_line_MHz": 44.9}, "Ge1": {"Vzz_1e21_V_per_m2": -5.64, "asymmetry": 0.0, "isotope": "73Ge", "quadrupole_coupling_size_MHz": 26.7, "highest_NQR_line_MHz": 4.45}, "Ge2": {"Vzz_1e21_V_per_m2": 1.68, "asymmetry": 0.0, "isotope": "73Ge", "quadrupole_coupling_size_MHz": 7.97, "highest_NQR_line_MHz": 1.33}}}, "ground_state": {"method": "r²SCAN", "program": "dft", "energy_above_hull_meV_per_atom": 10, "magnetic_order": "none"}, "notes_on_the_results": {"notes": ["Among the atoms of Ir, Vzz lies along 3 different directions.", "By Löwdin's projections in the DFT code, Ir's d orbitals hold 7.99 electrons, and dxy + dx²−y² − (dxz + dyz)/2 − dz² is −0.08, with z along the axis of Vzz. These counts move charge from anions to cations, so they compare only between sites with like neighbours, and to about 0.03 electron. A positive imbalance makes Vzz more positive, but uneven p orbitals, which aren't counted, often outweigh it.", "The gradient at Ir is less sure than the known error says.", "At Ge1 and Ge2, a coarser mesh of k-points may change the gradient by up to a quarter, or by 0.04 × 10²¹ V/m² where it is small.", "The remaining notes are on the crystal's structure and ground state.", "Spin–orbit coupling takes the ground state's density of states at the Fermi level from 0.07 to 0.13 per eV per atom."]}, "run_times": {"this_property": ["r²SCAN single point with electric field gradients (20 atoms, 9×9×9 k-mesh): 67 s on 4 vCPUs (Intel Xeon).", "r²SCAN single point with electric field gradients on a coarser k-mesh as a check (20 atoms, 7×7×7 k-mesh): 32 s on 4 vCPUs (Intel Xeon).", "r²SCAN single point (20 atoms, 7×7×7 k-mesh): 51 s on 4 vCPUs (Intel Xeon).", "Together these used 10 vCPU-minutes."]}}